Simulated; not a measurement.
{"formula": "HfS2", "space_group": "P-3m1", "property": "point defect", "of": {"defect": "O on S's site"}, "method": {"name": "DD-RSH-CAM supercell at one k-point, with the atoms relaxed from where r²SCAN+rVV10 left them after a search in PBEsol, and corrected for its size, with r²SCAN+rVV10's changes of energy in a larger supercell of 108 atoms", "program": "VASP 6.6.1, with our DFT code for the band gap and the permittivities, and pydefect 0.10.1 for the correction", "known_error": "This sort of defect wasn't checked systematically, but donors' levels deeper than 0.1 eV were 0.4 eV from measured ones on average, and anion vacancies' 0.2 eV; those tests had no larger supercell and no relaxation in the hybrid."}, "notes": ["Charges from +2 to −2 were calculated, in a supercell of 54 atoms whose images lie 10.9 Å apart. There, at one mean-value k-point, away from Γ, VASP relaxed 17 defect structures with PBEsol, and then, with r²SCAN+rVV10, the best at each charge that the defect held. A relaxation stops, often at its first step in the second functional, once it is predicted to gain under 4 meV more in the first or 8 meV in the second, and that gain is counted. One that runs out of steps may have up to 50 meV left. The size correction (after Kumagai and Oba) uses a static permittivity of 5 to 36 by axis.", "An electron that might trap itself beside it wasn't sought. Only the nearest neighbours are listed, so longer bonds may be left out.", "The remaining notes are on the crystal's structure and ground state.", "The gap in r²SCAN+rVV10 is typically 20 to 30% too narrow, by our tests."], "caution": "The crystal's structure or ground state is in some doubt; see the notes after the results.", "values": {"host_band_gap_eV": 2.11, "stable_charges": [0], "transition_levels": []}, "structure": {"cell": {"a": 3.63, "c": 5.88}, "sites": [["Hf", "1a", 0, 0, 0], ["S", "2d", "1/3", "2/3", 0.2445]], "relaxed_in": "r²SCAN+rVV10", "starting_structure": "a calculated one from the Materials Project"}, "ground_state": {"method": "r²SCAN+rVV10", "program": "our DFT code", "energy_above_hull_meV_per_atom": 0, "magnetic_order": "none"}, "notes_on_the_results": {"notes": ["VASP then relaxed the perfect cell and two of the defect's structures in DD-RSH-CAM, on the same lattice but without dispersion forces. The perfect cell's atoms moved by up to 0.01 Å, which gained 0.04 eV, and the defect's structures were given the same moves beforehand. The valence-band top is the perfect cell's highest level, moved by r²SCAN's step from its k-point to the true top. The gap of 2.11 eV is DD-RSH-CAM's by our DFT code on r²SCAN's structure, plus the 0.03 eV by which relaxing widened it at the cell's k-point. These values leave out spin–orbit coupling, which hardly changes the ground state's gap. DD-RSH-CAM's share of exact exchange falls from 100% at short range to 13% at long range, which is the inverse of the crystal's electronic permittivity, and is half way between at 0.4 Å. Where a band edge is made of d levels whose shell isn't full, DD-RSH-CAM's gap can be far too wide: by 1 to 3 eV in the monoxides from MnO to NiO (Liu et al., 2020, J. Phys.: Condens. Matter 32, 015502). In our tests it is 0.7 eV too wide in TiO₂, whose shell is empty, and in LiCoO₂, whose cobalt has no moment, it is 6.5 eV where HSE06 gives 4.2.", "With r²SCAN+rVV10, VASP also relaxed the states that are stable or nearly so in a larger supercell, of 108 atoms whose images lie 13.9 Å apart, and corrected them likewise. That changed their energies by 0.00 eV at 0. DD-RSH-CAM wasn't run in that cell, and its energies at those charges are given the same changes.", "The defect is neutral at every Fermi level, with no level found in the gap. No positive state was found to be stable in the gap. No negative state was found to be stable in the gap.", "Counting from the valence-band top, the study from r²SCAN+rVV10's energies, in HSE06's gap of 1.9 eV, has no level in the gap.", "At a charge of 0, it has 3 Hf at 2.08 Å, where S had 3 Hf at 2.54 Å, and lies 0.8 Å off the site.", "The defect's own relaxation in DD-RSH-CAM gained 0.04 eV at +2 and 0.02 eV at 0.", "The remaining notes are on the crystal's structure and ground state.", "Only estimates put some other structures of this formula higher, so one may still be lower. They rest on stored DFT results in our DFT code's r²SCAN, shifted by a fit to the scale of our DFT code's r²SCAN+rVV10. Only the shift depends on structures that a learned potential relaxed."]}, "run_times": {"this_property": ["Our DFT code, r²SCAN DFPT permittivity and Born charges with their ground state (3 atoms, 288 k-points, 288-point k-mesh for the density and further k-points of its own for the field's response): 14 s on 4 vCPUs (AMD EPYC).", "Our DFT code, RPA@r²SCAN dielectric matrix at one q-point with its ground state (3 atoms, 9 k-points, 602 empty bands, 150 eV screening cutoff): 4 s on 4 vCPUs (AMD EPYC).", "Our DFT code, DD-RSH-CAM single point (3 atoms, 288 k-points): 17 s on 16 vCPUs (AMD EPYC).", "Our DFT code, DD-RSH-CAM's screened stand-in single point with band energies (3 atoms, 288 k-points, bands at 5 k-points): 41 s on 16 vCPUs (AMD EPYC).", "Our DFT code, r²SCAN single point, 2 runs (3 atoms): 3 s (196 k-points) and 5 s (700 k-points) on 4 vCPUs (AMD EPYC).", "Our DFT code, r²SCAN single point with band energies, 3 runs (3 atoms): from 4 s (320 k-points, bands at 4 k-points) to 6 s (196 k-points, bands at 119 k-points) on 4 vCPUs (AMD EPYC), summing to 15 s.", "Our DFT code, HSE06 single point with band energies (3 atoms, 288 k-points, bands at 4 k-points): 27 s on 16 vCPUs (AMD EPYC).", "Our DFT code, r²SCAN DFPT Γ-point phonons, permittivity and Born charges with their ground state (3 atoms, 288 k-points, 288-point k-mesh for the density and further k-points of its own for the field's response): 22 s on 4 vCPUs (AMD EPYC).", "pydefect, finite-size charge corrections, 20 runs: 2 to 5 s each on 4 vCPUs, summing to 58 s.", "Its runs, timed or not, include those on the perfect crystal, and the semilocal search for the defect's structures."]}}